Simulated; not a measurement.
{"formula": "BiOI", "space_group": "P4/nmm", "property": "the gap in a hybrid made for molecules, with unscreened exchange at long range", "method": {"name": "a long-range corrected hybrid, starting from the crystal as relaxed in r²SCAN+rVV10", "program": "dft", "settings": {"hybrid": "LC-wPBE"}, "run_in": "LC-ωPBE", "as_run": ["The DFT code calculated the crystal as relaxed in r²SCAN+rVV10, with no atom moved, in LC-ωPBE, which has no exact exchange at short range and 100% at long range, on PBE."], "in_general": "CAM-B3LYP (Yanai et al., 2004) and LC-ωPBE (Vydrov and Scuseria, 2006) lack a crystal's screening. Spin–orbit coupling and zero-point motion are left out. Allowing for those, in our tests CAM-B3LYP's gaps were 1 to 3 eV too wide in semiconductors and main-group oxides, and LC-ωPBE's 4 to 5, reaching 5 and 7 with partly filled d shells. CAM-B3LYP was within about 1 eV in alkali halides and alkaline-earth fluorides. The DFT code gives the levels and the moments. Our own scripts find the band edges, taking levels between the k-mesh's points from a like hybrid of shorter range.", "caveats": ["Spin–orbit coupling, which is left out, may narrow this gap. In our tests on 266 insulators with bismuth, pooled over methods from PBE and r²SCAN to hybrids and G₀W₀, it took 0.45 eV off the gap in the median, and up to 1.7."]}, "notes": ["The DFT code calculated the crystal as relaxed in r²SCAN+rVV10, with no atom moved, in LC-ωPBE, which has no exact exchange at short range and 100% at long range, on PBE."], "values": {"band_gap_by_LC-ωPBE_in_eV": 6.77}, "structure": {"origin_choice": 2, "cell": {"a": 3.99, "c": 9.239}, "sites": [["Bi", "2c", 0.25, 0.25, 0.1319], ["O", "2a", 0.75, 0.25, 0], ["I", "2c", 0.25, 0.25, 0.6689]], "relaxed_in": "r²SCAN+rVV10", "starting_structure": "a measured one from the Crystallography Open Database"}, "notes_on_the_results": {"notes": ["Band gap (LC-ωPBE): 6.77 eV, indirect, from a point near k = (0.42, 0, 0.5) to Z. The least direct gap is 7.09 eV, at Z. Spin–orbit coupling, which is left out, may narrow this gap. In our tests on 266 insulators with bismuth, pooled over methods from PBE and r²SCAN to hybrids and G₀W₀, it took 0.45 eV off the gap in the median, and up to 1.7. r²SCAN+rVV10's own gap is 1.90 eV, and its least direct gap is 2.18 eV. Here k is in the reciprocal axes of the conventional cell."]}, "run_times": {"this_calculation": ["LC-ωPBE single point (6 atoms, 64 k-points): 34 s on 16 vCPUs (Intel Xeon).", "The DFT code, double-range-separated hybrid single point with band energies (6 atoms, 64 k-points, bands at 2 k-points): 16 s on 16 vCPUs (AMD EPYC).", "Together these used 13 vCPU-minutes."]}}